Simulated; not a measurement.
{"formula": "PtS2", "space_group": "P-3m1", "property": "point defect", "of": {"defect": "Eu on Pt's site"}, "method": {"name": "r²SCAN+rVV10 supercell at one k-point, searched from several starting structures in PBEsol, corrected for its size, and set against HSE06's band edges", "program": "VASP 6.6.1, with our DFT code for the band edges and the permittivity, and pydefect 0.10.1 for the correction", "known_error": "Levels of a 4f shell weren't checked against measurement, but in r²SCAN Eu's lay 1.1 and 2.9 eV nearer the valence band, in two crystals, than an empirical model of spectra puts them; formation energies were 0.5 eV off for Schottky and Frenkel pairs, nearly all in halides, and a like calculation of neutral oxygen vacancies was 0.8 eV off."}, "notes": ["Charges from +1 to −3 were calculated, in a supercell of 54 atoms whose images lie 10.7 Å apart. There, at one mean-value k-point, away from Γ, VASP relaxed 16 defect structures with PBEsol, and then, with r²SCAN+rVV10, the best at each charge that the defect held. A relaxation stops, often at its first step in the second functional, once it is predicted to gain under 4 meV more in the first or 8 meV in the second, and that gain is counted. One that runs out of steps may have up to 50 meV left. The size correction (after Kumagai and Oba) uses a static permittivity of 9.8 to 19.3 by axis.", "Each charge's spin was set by Hund's rule. Only the nearest neighbours are listed, so longer bonds may be left out."], "caution": "Some of these results are doubtful; see the notes after them.", "values": {"host_band_gap_eV": 1.22, "stable_charges": [0, -1], "transition_levels": [{"charges": "0/-1", "above_valence_band_eV": 0.54, "below_conduction_band_eV": 0.68}], "formation_energy_with_fermi_level_at_valence_band_top_eV": {"0": 2.13, "-1": 2.67, "-2": 3.9}, "formation_energy_with_fermi_level_in_mid_gap_eV": 2.06, "growth_for_these_energies": {"favours_the_defect": "most", "chemical_potentials_from_elements_at_0_K_eV": {"Eu": -5.24, "Pt": -1.33}, "in_equilibrium_with": ["elemental S", "solid Eu₃S₄ from the Materials Project"]}, "unpaired_electrons": {"0": 5, "-1": 6}, "capture_of_a_carrier": {"charge_before": 0, "captures": "electron", "zero_phonon_line_eV": 0.68, "relaxation_energy_eV": 0.02, "mean_phonon_energy_meV": null, "huang_rhys_factor": null, "classical_barrier_to_nonradiative_capture_eV": null, "emission_peak_if_radiative_eV": 0.66, "emission_width_at_300_K_eV": 0.08}}, "structure": {"cell": {"a": 3.552, "c": 5.128}, "sites": [["Pt", "1a", 0, 0, 0], ["S", "2d", "1/3", "2/3", 0.2391]], "relaxed_in": "r²SCAN+rVV10", "starting_structure": "a calculated one from the Open Quantum Materials Database"}, "ground_state": {"method": "r²SCAN+rVV10", "program": "our DFT code", "energy_above_hull_meV_per_atom": 0, "magnetic_order": "none"}, "notes_on_the_results": {"notes": ["Aligned by the mean electrostatic potential, HSE06's valence-band top lies 0.21 eV below r²SCAN+rVV10's, and its conduction-band bottom 0.23 eV above r²SCAN+rVV10's, whose gap is 0.78 eV with the supercell's settings. These values leave out spin–orbit coupling, which widens the ground state's gap by 0.05 eV. Unless it is said below, a deep level stays put while those edges move, so its depth changes by that edge's shift.", "At a charge of −1, with six unpaired electrons and 94% of the atoms' spin on one Eu, it has 6 S at 2.70 Å, where Pt had 6 S at 2.39 Å. At a charge of 0, with five unpaired electrons and 84% of the atoms' spin on one Eu, it has 6 S at 2.71 Å, where Pt had 6 S at 2.39 Å.", "At a charge of 0 the defect can capture an electron from the conduction-band bottom, which frees 0.68 eV. The atoms then move, by 0.9 amu^½ Å in mass-weighted distance, and give 0.02 eV to phonons, so the emission peaks at 0.66 eV. They relax too little within the cell for the phonons' energy to be told from noise, but by a classical estimate the band is 0.08 eV wide at half its height at 300 K. As it came, that energy is 27 meV, for a Huang–Rhys factor of 0.8, which is only for information. The two states' parabolas cross 4.8 eV up, which is the classical barrier to capture without light. Any error in HSE06's gap passes into these energies. This isn't the light of a transition within Eu's own d or f shells, which wasn't calculated. With so little relaxation the barrier can't be told from noise either. In our tests in GaN, this method's emission peaks were 0.15 to 0.9 eV too low.", "Where Eu has a partly filled d or f shell, its levels are less sure, since r²SCAN misplaces such a shell. Spin–orbit coupling is left out, though it is strong in the f shell of Eu. This method has missed carriers that trap themselves on low-spin Co in its oxides, so it may miss one on Pt here, and a level near a band edge may in truth be deeper.", "The remaining notes are on the crystal's structure and ground state.", "The crystal's relaxation began in space group C2/m with 3 atoms in the primitive cell, and ended within 0.03 Å of the higher symmetry of space group P-3m1.", "At its size, the gap in r²SCAN+rVV10 is typically 20 to 40% too narrow, by our tests, and can be under half the real one."]}, "run_times": {"this_property": ["Our DFT code, r²SCAN single point, 2 runs (3 atoms): 4 s (240 k-points) and 8 s (864 k-points) on 4 vCPUs.", "Our DFT code, r²SCAN single point with band energies, 3 runs (3 atoms, 450 k-points): from 4 s (bands at 47 k-points) to 7 s (bands at 232 k-points) on 4 vCPUs, summing to 15 s.", "Our DFT code, HSE06 single point with band energies (3 atoms, 288 k-points, bands at 3 k-points): 12 s on 16 vCPUs (AMD EPYC).", "Our DFT code, HSE06 single point (3 atoms, 288 k-points): 9 s on 16 vCPUs (Intel Xeon).", "Our DFT code, r²SCAN single point with band energies (3 atoms, 384 k-points, bands at 4 k-points): 4 s on 4 vCPUs (Intel Xeon).", "Our DFT code, r²SCAN DFPT Γ-point phonons, permittivity and Born charges with their ground state (3 atoms, 450 k-points, 1,323-point k-mesh for the density and further k-points of its own for the field's response): 48 s on 4 vCPUs (Intel Xeon).", "pydefect, finite-size charge corrections, 18 runs: 2 to 3 s each on 4 vCPUs, summing to 38 s.", "Its runs, timed or not, include those on the perfect crystal, and any on an element, but not those behind its hull of competing phases."]}}